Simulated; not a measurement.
{"formula": "Y4Bi2Sb", "space_group": "I-42d", "property": "magnetic moments under pressure", "method": {"name": "r²SCAN+rVV10, from cells of slightly less and more volume with the shape and atoms relaxed, at 0 K", "program": "dft", "known_error": "In our tests of r²SCAN on three strongly magnetic metals, the net moment's fall with pressure was within 12% of the measured one in two of them, but three times too small in YFe₂, and in 29 crystals whose d ln m/d ln V was 1 or more, another meta-GGA found no magnetic order in half, and typically differed by a factor of two in the rest."}, "notes": ["The values leave out spin–orbit coupling.", "The remaining notes are on the crystal's structure and ground state.", "r²SCAN+rVV10 can give a metal moments that are too large, or that the real one lacks, and can choose the wrong order."], "structure": {"cell": {"a": 9.293, "c": 9.328}, "sites": [["Y", "16e", 0.0725, 0.1793, 0.2985], ["Bi", "8d", 0.3773, 0.25, 0.125], ["Sb", "4a", 0, 0, 0]], "relaxed_in": "r²SCAN+rVV10", "starting_structure": "a calculated one from the Alexandria database"}, "values": {"log_moment_slope_with_log_volume": 1.04, "hydrostatic_bulk_modulus_GPa": 65.1}, "ground_state": {"method": "r²SCAN+rVV10", "program": "dft", "energy_above_hull_meV_per_atom": 44, "magnetic_order": "ferromagnetic"}, "notes_on_the_results": {"notes": ["With 2% less and more volume (steps of 0.02 in ln V), and the shape and atoms relaxed, in the same magnetic order, the pressure changes by +1.36 and −1.25 GPa, which is a bulk modulus of 65.1 GPa. Each 1% of volume changes a by 0.34% and c by 0.33%.", "The integral of the spin density's size, which is 0.45 μB per atom, changes by −2.23% when squeezed and by +1.91% when stretched, so d ln m/d ln V is 1.04. The net moment changes by −0.055 and +0.045 μB per formula unit."]}, "run_times": {"this_property": ["r²SCAN+rVV10 relaxation in a fixed cell, 5 runs (14 atoms, 6×6×6 k-mesh, spin-polarised): from 28 s (2 steps) to 1.8 min (3 steps) on 16 vCPUs, summing to 5.5 min."]}}